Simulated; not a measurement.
{"reaction": "[MoO₃(OH)]⁻ + C₂H₄O₂ ⇌ [MoO₃(C₂H₃O₂)(H₂O)]⁻", "what": "Exchange of hydroxide, oxide or water for C₂H₄O₂, to give Mo(VI) with 1 × acetate, at a net charge of −1", "ligand": {"name": "acetate", "as_a_neutral_molecule": "C₂H₄O₂", "SMILES_without_its_movable_protons,_and_with_its_donors_numbered": "[O-:1]C(C)=[O:2]"}, "about": "An equilibrium in water at 25 °C and infinite dilution, of the sort that decides what wet etches, cleans and polishes dissolve and keep in solution. A complex here has one central atom, and is given in its lowest form found, with whatever number of bound waters that has. Ions and ligands are crossed to fill series, so many of these species would really precipitate, polymerise or react further, or form too slowly to be seen, and none of that is considered.", "series": ["Exchange of hydroxide, oxide or water for C₂H₄O₂, to give M(VI) with 1 × acetate, at a net charge of −1", "Exchange of hydroxide, oxide or water for L, with a charge of 0, to give Mo(VI) with 1 × L, at a net charge of −1", "Exchange of hydroxide, oxide or water for C₂H₄O₂, to give Mo(VI) with n × acetate, at a net charge of −1", "Exchange of hydroxide, oxide or water for C₂H₄O₂, to give Mo(VI) with 1 × acetate, at a net charge of q"], "method": {"solvent": "There are two models of the water, both inside a continuum. The fuller one gives each solute 12 explicit outer waters, beyond any that are bound to its centre. The other has no outer waters. The continuum has no hydrogen bonds, and hydrates small or highly charged ions too weakly, so without outer waters a reaction that neutralises charge is often too favourable by many powers of ten.", "structures": "The learned potential OrbMol-v2, with a cheap continuum and corrections from DFT, searched the number of bound waters, the donors, the protons' places, the shape and the conformation. The lowest forms were then relaxed in B3LYP-D4 by PySCF, in C-PCM water with SMD's radii, with def2-SVP on H to F, def2-TZVP on heavier atoms (less the main groups' f functions), and diffuse functions on N, chalcogens and halogens. They were ranked by their free energy in ωB97M-V, the main method, less 8 kJ/mol for each bound water, which is our estimate of its gain from outer waters. The lowest was given outer waters, as were any close second and any likely form with one or two more bound waters, which may last only among outer ones. The lowest of those was then taken, by that method and the potential's vibrations, or by DFT's own where those were in doubt. It's used in every method. The model with no outer waters uses the form from which that cluster was begun, which needn't be its own lowest. Except under its clusters, a species is described below as it is with no outer waters.", "outer_waters": "The learned potential searched about 250 arrangements of the outer waters on that form, and B3LYP-D4 relaxed the whole of the likeliest cluster in which the solute keeps its protons and ligands. Its vibrations are from one-sided differences of DFT's forces, less the potential's estimate of their anharmonic error. A solute X has the chemical potential of X(H₂O)₁₂, less that of (H₂O)₁₂ at a twelfth of the liquid's concentration. One minimum so stands for the liquid's many arrangements. Bound waters may come off as it relaxes, which leaves more than 12 outer ones, and those further ones are subtracted at water's own chemical potential. The solute's conformation isn't searched again among the waters, so it may keep an inner hydrogen bond that they would really open. A free ligand, or an ion with only water's ligands, usually has the mean of two or three independent searches. Any CCSD(T) value with outer waters is ωB97M-V's, plus what CCSD(T) changes in the reaction without them, in which each proton is for this counted as H₃O⁺ less H₂O. There is none if a species has another form among the waters.", "free_energies": "All methods share the terms for nuclear motion: a rigid rotor with B3LYP-D4's unscaled harmonic vibrations, from differences of its forces, with Grimme's free-rotor entropy for modes under about 100 cm⁻¹. Small imaginary wavenumbers, which waters' nearly free turns often give, count as real. The terms include the spin's multiplicity and the symmetry number, which for a complex and its clusters is that of its donors on the nearest ideal polyhedron, halved if it's chiral and its ligand isn't. A linear complex has the whole molecule's, if that is larger. Other forms, conformers and orbital degeneracy aren't counted. Solutes are at 1 mol/L, and water is the pure liquid.", "stand_ins": "So it searched again, with a closed-shell element standing in for the centre, for the forms and outer waters of [MoO₃(OH)]⁻, and for the forms and outer waters of [MoO₃(C₂H₃O₂)]⁻. DFT relaxed both results with the real element, and the second was taken if it was clearly lower or a new form.", "energies": "Final energies are single points by PySCF, in the def2-TZVPD basis with density fitting, in SMD's continuum of water at 25 °C, with SMD18's radii for Br and I and at least 2 Å for each metal. Elements past Kr have def2's scalar-relativistic core potentials, and there is no other relativity, no spin–orbit coupling and no counterpoise correction. The second continuum is C-PCM, with 1.2 times the van der Waals radii (1.32 Å for H, and at least 2.4 Å for metals) and no surface tensions. The values in a vacuum are on the same structures. There most ions with two or more negative charges don't bind their last electrons, which only the basis holds in. CCSD(T) is a composite estimate of its basis limit in a vacuum, with ωB97M-V's solvation energy added: Hartree–Fock in quadruple zeta, MP2's correlation extrapolated from triple and quadruple zeta (both by PySCF), and Psi4's DLPNO-CCSD(T) less its local MP2 in triple zeta, with its normal cut-offs, but for a tight one on pairs and looser ones on triples. The bases are jun-cc-pV(n+d)Z for H, B to F and Al to Cl, cc-pwCVnZ for the d block, and aug-cc-pwCVnZ less its highest diffuse shell for the heavier p block, with core potentials from Cu on. The d block's outer cores and the heavier p block's d shells are correlated, and other cores are frozen. On 14 small reactions of ours, the local approximation was 0.014 eV (0.6% of their mean size) from canonical CCSD(T) on average, and at most 0.04 eV (3%), and bound every complex a little too weakly. The local approximation can err more for a metal's oxo ions than for other species. On seven such reactions it was within 0.04 eV of canonical CCSD(T) for four, and off by 1.0, 2.2 and 2.3 powers of ten for the rest, the last being for HMnO₄'s pKa with no outer waters, which it puts at −2.0 against the canonical −4.3 (about 50% off).", "water": "With outer waters, a water molecule's chemical potential is the step from (H₂O)₁₂ to (H₂O)₁₃, by the means of about 16 searches of each. Without them, it's that of one molecule in the continuum, at 55.34 mol/L.", "properties": "Charges, spins and Wiberg's bond orders are of ωB97M-V's orbitals in SMD, in intrinsic atomic orbitals that are built on the free atoms' Hartree–Fock orbitals. The frontier levels are that calculation's too, where the lowest empty one is often a diffuse state, and the dipole is about the centre of mass.", "tests": "Of 464 species that were searched again with twice the starts, 13 came out over 14 kJ/mol lower with outer waters, which is 2.5 powers of ten in a constant, and 13 as much higher. The largest fall was 25 kJ/mol. Of 925 searches of outer waters on ions that had several, 1 ended over 25 kJ/mol above their middle one, or the lower of two. Such a stray is left out, but wouldn't be noticed in a complex with a ligand, which nearly always has only one. In 189 reactions with no outer waters, ωB97M-V/def2-QZVPPD was 2.9 kJ/mol from the main method on average (4.2% of their free energies' mean size). In 189 reactions with no outer waters, ωB97M-V by Psi4 was 0.9 kJ/mol from the main method on average (1.3% of their free energies' mean size).", "runs": "The runs below include those on rival forms, whose warnings needn't apply to the forms that are used."}, "results": [{"model": "with 12 outer waters", "equation": "[MoO₃(OH)]⁻ + C₂H₄O₂ ⇌ [MoO₃(C₂H₃O₂)(H₂O)]⁻", "known_error": "We found too few measured constants of this sort to check it. As a rough guide, this is the check of our binding constants. Against 553 binding constants that were measured, or follow from measured constants, ωB97M-V's values with 12 outer waters were 2.5 powers of ten off on average (50% of their mean size), with a mean error of +1.8.", "scatter": "Independent searches of one solute's outer waters scatter by about 6 kJ/mol, which here is a standard deviation of about 1.3 in the value.", "log₁₀ K of exchange": {"ωB97M-V": -0.4, "PBE0-D3(BJ)": -4.3, "r²SCAN-D4": -2.1}, "agreement": "The 3 methods agree in sign, and span 3.9. They share the structures and the model of the water, whose errors aren't in that spread."}, {"model": "with no outer waters", "equation": "[MoO₃(OH)]⁻ + C₂H₄O₂ ⇌ [MoO₃(C₂H₃O₂)]⁻ + H₂O", "known_error": "We found too few measured constants of this sort to check it. As a rough guide, this is the check of our binding constants. Against 553 binding constants that were measured, or follow from measured constants, ωB97M-V's values with no outer waters were 9.3 powers of ten off on average (185% of their mean size), with a mean error of +9.3.", "log₁₀ K of exchange": {"ωB97M-V": -1.7, "PBE0-D3(BJ)": -1.9, "r²SCAN-D4": -1.9, "LC-ωPBE-D3(BJ)": -1.7}, "in_another_continuum": {"ωB97M-V in C-PCM": -1.2}}], "free_energy's_parts_kJ_per_mol": {"ωB97M-V energy in a vacuum": -20.2, "ωB97M-V SMD solvation": 15.8, "B3LYP-D4 nuclear motion, with spin and symmetry": 14.3, "total with no outer waters": 9.9, "ωB97M-V change to the model with outer waters": -7.6, "total with 12 outer waters": 2.3}, "species": [{"species": "[MoO₃(OH)]⁻", "spin": "singlet", "coordination_number": 4, "shape": "tetrahedral", "bonds_to_the_centre": [{"donor": "O", "B3LYP-D4_lengths_Å": [1.736, 1.738, 1.738], "ωB97M-V_bond_orders": [1.5, 1.48, 1.48]}, {"donor": "OH", "B3LYP-D4_lengths_Å": [1.916], "ωB97M-V_bond_orders": [0.71]}], "ωB97M-V_charges_e": {"Mo": 1.88, "O, on average": -0.81, "OH": -0.45}, "most_positive_proton": {"on": "O", "ωB97M-V_charge_e": 0.415, "B3LYP-D4_bond_length_Å": 0.972}, "ωB97M-V_levels_eV": {"highest filled": -10.364, "lowest empty": 0.836}, "ωB97M-V_dipole_D": 4.85, "ωB97M-V_SMD_solvation_energy_kJ_per_mol": -283.3, "CCSD_T1_diagnostic": 0.0261, "B3LYP-D4_zero_point_energy_kJ_per_mol": 55.8, "symmetry_number": 3, "searched": {"relaxations by the learned potential": 528, "constitutions ranked by DFT": 25, "forms that DFT began to relax": 13}, "its_clusters_with_outer_waters": [{"hydrogen_bonds_given_to_the_outer_waters": 1, "hydrogen_bonds_taken_from_them": 7, "ωB97M-V_charge_on_them_e": -0.24, "B3LYP-D4_bonds_to_the_centre_Å": {"O": [1.742, 1.743, 1.754], "OH": [1.863]}, "ωB97M-V_chemical_potential_less_that_with_no_outer_waters_kJ_per_mol": 3.2}, {"hydrogen_bonds_given_to_the_outer_waters": 1, "hydrogen_bonds_taken_from_them": 6, "ωB97M-V_charge_on_them_e": -0.2, "B3LYP-D4_bonds_to_the_centre_Å": {"O": [1.74, 1.747, 1.747], "OH": [1.873]}, "ωB97M-V_chemical_potential_less_that_with_no_outer_waters_kJ_per_mol": 5.3}, {"hydrogen_bonds_given_to_the_outer_waters": 1, "hydrogen_bonds_taken_from_them": 6, "ωB97M-V_charge_on_them_e": -0.19, "B3LYP-D4_bonds_to_the_centre_Å": {"O": [1.739, 1.747, 1.748], "OH": [1.872]}, "ωB97M-V_chemical_potential_less_that_with_no_outer_waters_kJ_per_mol": 5.3}]}, {"species": "C₂H₄O₂", "spin": "singlet", "the_ligands'_movable_protons_are_on": {"carboxyl O": 1}, "most_positive_proton": {"on": "O", "ωB97M-V_charge_e": 0.427, "B3LYP-D4_bond_length_Å": 0.976}, "ωB97M-V_most_negative_donor's_charge_e": -0.61, "ωB97M-V_levels_eV": {"highest filled": -10.77, "lowest empty": 0.988}, "ωB97M-V_dipole_D": 2.73, "ωB97M-V_SMD_solvation_energy_kJ_per_mol": -27.4, "CCSD_T1_diagnostic": 0.0145, "B3LYP-D4_zero_point_energy_kJ_per_mol": 159.4, "symmetry_number": 1, "searched": {"relaxations by the learned potential": 132, "constitutions ranked by DFT": 1, "forms that DFT began to relax": 3}, "its_clusters_with_outer_waters": [{"hydrogen_bonds_given_to_the_outer_waters": 1, "hydrogen_bonds_taken_from_them": 2, "ωB97M-V_charge_on_them_e": 0.03, "ωB97M-V_chemical_potential_less_that_with_no_outer_waters_kJ_per_mol": 9.3}, {"hydrogen_bonds_given_to_the_outer_waters": 1, "hydrogen_bonds_taken_from_them": 3, "ωB97M-V_charge_on_them_e": -0.03, "ωB97M-V_chemical_potential_less_that_with_no_outer_waters_kJ_per_mol": 13.1}, {"hydrogen_bonds_given_to_the_outer_waters": 1, "hydrogen_bonds_taken_from_them": 2, "ωB97M-V_charge_on_them_e": 0.03, "ωB97M-V_chemical_potential_less_that_with_no_outer_waters_kJ_per_mol": 9.5}]}, {"species": "[MoO₃(C₂H₃O₂)]⁻", "spin": "singlet", "coordination_number": 4, "shape": "tetrahedral", "bonds_to_the_centre": [{"donor": "carboxyl O of C₂H₃O₂", "B3LYP-D4_lengths_Å": [1.977], "ωB97M-V_bond_orders": [0.54]}, {"donor": "O", "B3LYP-D4_lengths_Å": [1.729, 1.729, 1.73], "ωB97M-V_bond_orders": [1.53, 1.53, 1.54]}], "ωB97M-V_charges_e": {"Mo": 1.86, "C₂H₃O₂": -0.56, "O, on average": -0.77}, "ωB97M-V_levels_eV": {"highest filled": -10.575, "lowest empty": 0.735}, "ωB97M-V_dipole_D": 7.96, "ωB97M-V_SMD_solvation_energy_kJ_per_mol": -264.2, "CCSD_T1_diagnostic": 0.024, "B3LYP-D4_zero_point_energy_kJ_per_mol": 154.7, "symmetry_number": 3, "searched": {"relaxations by the learned potential": 1056, "constitutions ranked by DFT": 87, "forms that DFT began to relax": 27}, "other_forms": [{"form": "[MoO₃(C₂H₃O₂)(H₂O)]⁻", "spin": "singlet", "shape": "octahedral", "donors": {"carboxyl O of C₂H₃O₂": 2, "O": 3, "H₂O": 1}, "free_energy_above_it_with_no_outer_waters_kJ_per_mol": {"ωB97M-V": 9.0, "PBE0-D3(BJ)": 16.0, "r²SCAN-D4": 2.9, "LC-ωPBE-D3(BJ)": 13.1}}, {"form": "[MoO₂(C₂H₃O₂)(OH)₂(H₂O)]⁻", "spin": "singlet", "shape": "octahedral", "donors": {"carboxyl O of C₂H₃O₂": 1, "OH": 2, "O": 2, "H₂O": 1}, "free_energy_above_it_with_no_outer_waters_kJ_per_mol": {"ωB97M-V": 19.9, "PBE0-D3(BJ)": 24.5, "r²SCAN-D4": 8.5, "LC-ωPBE-D3(BJ)": 23.6}}], "B3LYP-D4_harmonic_wavenumbers_cm⁻¹": "23 55 69 89 166 205 246 312 314 338 567 599 665 877 879 939 959 1013 1046 1259 1366 1409 1420 1690 3048 3130 3174", "B3LYP-D4_atoms_Å": "Mo 0.000 0.000 0.000; O -1.512 1.264 -0.155; C -2.805 0.961 -0.222; C -3.701 2.159 -0.355; O -3.202 -0.197 -0.178; H -3.531 2.838 0.494; H -4.754 1.854 -0.392; H -3.435 2.709 -1.272; O -0.134 -0.935 1.448; O 0.043 -1.064 -1.362; O 1.451 0.942 0.049", "forms_compared_with_outer_waters": {"about": "Each is from its own search, and as DFT left it. Their free energies are by ωB97M-V and the learned potential's vibrations, and are unsure by about 10 kJ/mol. ", "forms": [{"form": "[MoO₃(C₂H₃O₂)(H₂O)]⁻", "spin": "singlet", "shape": "octahedral", "donors": {"carboxyl O of C₂H₃O₂": 2, "O": 3, "H₂O": 1}, "free_energy_kJ_per_mol": 0}, {"form": "[MoO₂(C₂H₃O₂)(OH)₂(H₂O)]⁻", "spin": "singlet", "shape": "octahedral", "donors": {"carboxyl O of C₂H₃O₂": 1, "OH": 2, "O": 2, "H₂O": 1}, "free_energy_kJ_per_mol": 32}]}, "its_clusters_with_outer_waters": [{"its_form_in_this_cluster": {"form": "[MoO₃(C₂H₃O₂)(H₂O)]⁻", "spin": "singlet", "shape": "octahedral", "donors": {"carboxyl O of C₂H₃O₂": 2, "O": 3, "H₂O": 1}}, "hydrogen_bonds_given_to_the_outer_waters": 2, "hydrogen_bonds_taken_from_them": 7, "ωB97M-V_charge_on_them_e": -0.2, "B3LYP-D4_bonds_to_the_centre_Å": {"carboxyl O of C₂H₃O₂": [2.309, 2.309], "O": [1.733, 1.735, 1.746], "H₂O": [2.27]}, "ωB97M-V_chemical_potential_less_that_with_no_outer_waters_kJ_per_mol": -1.4}], "the_first_cluster's_B3LYP-D4_atoms_Å": "Mo 0.000 0.000 0.000; O -0.954 0.901 -1.900; C -2.074 0.338 -1.713; C -3.191 0.427 -2.696; O -2.192 -0.345 -0.640; H -4.153 0.489 -2.170; H -3.188 -0.503 -3.289; H -3.055 1.279 -3.373; O -0.270 -0.678 1.572; O 0.456 -1.350 -0.991; O 1.433 0.997 0.050; O -0.837 3.978 -0.910; H 0.083 3.802 -1.236; H -1.406 3.845 -1.684; O 1.741 3.292 -1.498; H 1.665 2.508 -0.909; H 1.908 2.894 -2.383; O -1.079 1.858 0.733; H -2.024 1.720 0.989; H -1.046 2.646 0.121; O -3.003 -2.954 -0.865; H -3.955 -3.129 -0.924; H -2.915 -1.979 -0.777; O -0.130 1.052 -4.547; H -0.458 1.109 -3.624; H -0.350 0.125 -4.810; O 3.510 0.345 -1.774; H 2.807 0.459 -1.101; H 3.131 0.775 -2.572; O -0.880 -1.542 -5.153; H -1.775 -1.523 -5.522; H -0.965 -2.036 -4.297; O -0.920 -2.903 -2.787; H -0.368 -2.370 -2.169; H -1.753 -3.031 -2.287; O 2.332 1.849 -3.823; H 2.832 2.219 -4.565; H 1.478 1.509 -4.203; O 4.624 2.857 -1.015; H 3.752 3.286 -1.104; H 4.416 1.927 -1.252; O -3.622 1.063 1.348; H -3.461 0.390 0.658; H -4.354 1.600 1.005; O -1.478 -3.264 1.546; H -1.064 -2.377 1.576; H -2.039 -3.241 0.744"}], "run_times": ["a search by a learned potential (OrbMol-v2, with a cheap continuum), with single points by B3LYP-D4 in C-PCM water in PySCF, 4 runs (3 to 20 atoms): 18 to 259 s each on 8 vCPUs (AMD EPYC).", "relaxation of the likeliest forms by B3LYP-D4 in C-PCM water, in PySCF, 6 runs (3 to 9 atoms): 17 to 194 s each on 4 vCPUs (AMD EPYC).", "a search by a learned potential (OrbMol-v2, with a cheap continuum), with single points and forces by B3LYP-D4 in C-PCM water in PySCF, 3 runs (15 to 20 atoms): 166 to 716 s each on 8 vCPUs (AMD EPYC).", "a search by a learned potential (OrbMol-v2, with a cheap continuum and a closed-shell stand-in for the centre), with single points by B3LYP-D4 in C-PCM water in PySCF, 2 runs (15 to 20 atoms): 79 to 386 s each on 8 vCPUs (AMD EPYC).", "a search by a learned potential (OrbMol-v2, with a cheap continuum and a closed-shell stand-in for the centre), with single points and forces by B3LYP-D4 in C-PCM water in PySCF, 3 runs (15 to 20 atoms): 181 to 605 s each on 8 vCPUs (AMD EPYC, Intel Xeon).", "vibrations by B3LYP-D4 in C-PCM water, in PySCF, 4 runs (3 to 11 atoms): 5 to 348 s each on 4 vCPUs (AMD EPYC, Intel Xeon).", "def2-TZVPD single points in PySCF, in four functionals in SMD water, and in ωB97M-V also in C-PCM and a vacuum, 10 runs (3 to 17 atoms): 11 to 582 s each on 4 vCPUs (AMD EPYC, Intel Xeon).", "a search for forms with more bound waters by a learned potential (OrbMol-v2, with a cheap continuum), with single points by B3LYP-D4 in C-PCM water in PySCF, 2 runs (12 to 17 atoms): 43 to 58 s each on 8 vCPUs (AMD EPYC).", "a search of outer waters by a learned potential (OrbMol-v2, with a cheap continuum), 9 runs (42 to 53 atoms): 580 to 1,072 s each on 32 vCPUs (AMD EPYC, Intel Xeon).", "relaxation with outer waters by B3LYP-D4 in C-PCM water, in PySCF, 15 runs (42 to 53 atoms): 288 to 1,808 s each on 16 vCPUs (AMD EPYC, Intel Xeon).", "a search of outer waters by a learned potential (OrbMol-v2, with a cheap continuum), with a closed-shell stand-in for the centre, 6 runs (42 to 53 atoms): 408 to 1,316 s each on 32 vCPUs (AMD EPYC, Intel Xeon).", "vibrations with outer waters by B3LYP-D4 in C-PCM water, in PySCF, 8 runs (42 to 47 atoms): 1,137 to 1,817 s each on 32 vCPUs (AMD EPYC, Intel Xeon).", "def2-TZVPD single points in PySCF, in three functionals in SMD water, 5 runs (42 to 50 atoms): 581 to 1,761 s each on 16 vCPUs (AMD EPYC).", "def2-TZVPD single points in PySCF, in three functionals in SMD water, 3 runs (44 atoms): 1,020 to 1,484 s each on 8 vCPUs (AMD EPYC, Intel Xeon).", "relaxation of the likeliest forms by B3LYP-D4 in C-PCM water, in PySCF, 5 runs (14 to 17 atoms): 97 to 394 s each on 8 vCPUs (AMD EPYC, Intel Xeon).", "vibrations by B3LYP-D4 in C-PCM water, in PySCF, 2 runs (14 to 17 atoms): 170 to 338 s each on 16 vCPUs (AMD EPYC).", "def2-TZVPD single points in PySCF, in three functionals in SMD water (53 atoms): 936 s on 32 vCPUs (AMD EPYC)."]}